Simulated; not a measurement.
{"formula": "CaNi6In6", "space_group": "Immm", "property": "orbital make-up of the electronic states", "method": {"name": "r²SCAN, with Löwdin's projections of the states", "program": "our DFT code", "known_error": "In our tests on 61 crystals, our DFT code and VASP agreed within 0.05 eV on a centre and 1 point on a share nine times in ten, but another choice of orbitals often changes a share by 10 to 60% of itself, and typically moves a centre by 0.1 eV, or by 0.3 for an early metal's d and 0.7 for a metal's p."}, "notes": ["Our DFT code projects the states on free atoms' orbitals, made orthogonal by Löwdin's method, and our own script averages over energy, so counts and shares are approximate.", "A shell's centre is the mean energy of the middle 80% of its filled states, over all its element's atoms, and its marks are the means around their 10% and 90% points. Its count includes its share of the bonds, so a formally empty shell has one too.", "Energies are from the Fermi level, and states are counted down to −12 eV, or −17 for In 5s and In 5p. A shell may have gaps between its marks, so its centre is a mean and needn't be a level. Weight in a distant band can pull a mark far out, and the centre too.", "Densities of states are of both spins, and are converged to about 5%, except beside narrow peaks and in dips. Those at the Fermi level are averaged over about 0.1 eV, so beside a steep edge they take in its tail.", "The rest of the states lies in shells that aren't named, such as most elements' outer s, or in no orbital, as between the atoms. Most metals' empty p shells aren't projected on, so their neighbours' counts and shares take in part of that weight.", "The empty d shell of Ca is projected on for the shares, and not for the counts.", "The d shell of Ca is wide enough to take in part of the neighbours' states, so its weight at the Fermi level can be too high.", "These states are calculated without spin–orbit coupling, which would split In 5p."], "caution": "The crystal's structure or ground state is in some doubt; see the notes after the results.", "values": {"filled_shells": {"Ni 3d": {"electrons_per_atom": 8.9, "centre_eV": -1.69, "lower_mark_eV": -3.0, "upper_mark_eV": -0.8}, "In 5s": {"electrons_per_atom": 1.2, "centre_eV": -5.86, "lower_mark_eV": -9.1, "upper_mark_eV": -2.1}, "In 5p": {"electrons_per_atom": 2.3, "centre_eV": -3.48, "lower_mark_eV": -7.6, "upper_mark_eV": -0.7}}, "states_at_the_fermi_level_per_eV_per_atom": 0.59, "mean_states_per_eV_per_atom_in_ranges_from_the_fermi_level": {"−1.5 to 0 eV": 1.36, "−0.3 to 0 eV": 0.49, "0 to 0.3 eV": 0.58, "0 to 1.5 eV": 0.4}, "shares_at_the_fermi_level_percent": {"Ni 3d": 55, "In 5p": 31, "Ca 3d": 5, "In 5s": 4, "the rest": 5}, "states_at_the_fermi_level_per_eV_per_atom_of_its_element": {"Ca 3d": 0.41, "Ni 3d": 0.7, "In 5s": 0.05, "In 5p": 0.4}}, "structure": {"cell": {"a": 5.261, "b": 8.885, "c": 9.122}, "sites": [["Ca", "2a", 0, 0, 0], ["Ni", "4h", 0, 0.2596, 0.5], ["Ni", "8k", 0.25, 0.25, 0.25], ["In", "4g", 0, 0.3286, 0], ["In", "4i", 0, 0, 0.3408], ["In", "4j", 0.5, 0, 0.1774]], "relaxed_in": "r²SCAN", "starting_structure": "a calculated one from the Alexandria database"}, "ground_state": {"method": "r²SCAN", "program": "our DFT code", "energy_above_hull_meV_per_atom": 45, "magnetic_order": "ferromagnetic", "kind_of_order_is_decided_in_this_method": false}, "notes_on_the_results": {"notes": ["Within 1.5 eV of the Fermi level the density of states, per eV and atom and averaged over about 0.1 eV, is highest (2.82) at −1.05 eV. It stays above half of that from −2.53 to −0.73 eV, which reaches beyond those 1.5 eV. Within 1.5 eV of the Fermi level it is lowest (0.28) at +1.30 eV.", "The remaining notes are on the crystal's structure and ground state.", "The magnetic order is undecided, since the lowest states are too close to rank with confidence. DFT often gives a metal weak moments that the real one lacks, so this one's may not be real."]}, "run_times": {"this_property": ["Our DFT code, r²SCAN single point with density of states, 2 runs (13 atoms, 8×8×8 k-mesh, 15×15×15 k-mesh for the density of states, spin-polarised): 3.1 to 3.2 min each on 16 vCPUs (AMD EPYC).", "Of these, the runs added for the analysis of the shells (methods run: r²SCAN) used 51 vCPU-minutes.", "Of these, the runs added for the analysis of the Fermi level (methods run: r²SCAN) used 50 vCPU-minutes.", "A calculation may also rest on runs that weren't added for it."]}}